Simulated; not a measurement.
{"formula": "SrMg9Ga3", "space_group": "C2/m", "property": "Bader charges", "method": {"name": "r²SCAN, with Bader's analysis of the density", "program": "our DFT code", "known_error": "In our tests on over 100 crystals, our DFT code's and VASP's mean charges of an element differed by 0.01 e in the median, and by about 0.3 e at most, in perchlorates, where our DFT code's match a calculation with all the electrons."}, "notes": ["Sites are numbered by element in the order of the structure's list, and are given only where an element's atoms differ by 0.05 e or more.", "A Bader charge is not an oxidation state: in a salt it's usually smaller, and in an alloy it also counts how the atoms share the space.", "Our own script averages the atoms' charges, and gives any maximum of the density on a bond between two like atoms of a non-metal or metalloid to those atoms.", "Electrons between the atoms, as in an electride, count as an atom's unless the density has a maximum there."], "values": {"mean_charges_e": {"Sr": 1.23, "Mg": 0.99, "Ga": -3.1}, "charges_of_unlike_sites_e": {"Mg1": 0.64, "Mg2": 1.01, "Mg3": 1.05, "Ga1": -4.41, "Ga2": -2.45}, "mean_basin_volumes_Å3": {"Sr": 21.9, "Mg": 12.6, "Ga": 47.9}, "electrons_outside_the_atoms_per_formula_unit": 0.8}, "structure": {"cell": {"a": 5.737, "b": 14.16, "c": 7.615, "beta": 111.68}, "sites": [["Sr", "2a", 0, 0, 0], ["Mg", "2c", 0, 0, 0.5], ["Mg", "8j", 0.1018, 0.3887, 0.2141], ["Mg", "8j", 0.1721, 0.1786, 0.3472], ["Ga", "2d", 0, 0.5, 0.5], ["Ga", "4e", 0.25, 0.25, 0]], "relaxed_in": "r²SCAN", "starting_structure": "a calculated one from the Alexandria database"}, "ground_state": {"method": "r²SCAN", "program": "our DFT code", "energy_above_hull_meV_per_atom": 42, "magnetic_order": "none"}, "notes_on_the_results": {"notes": ["The density has maxima away from the nuclei, whose 0.80 electrons per formula unit belong to no atom.", "The basins leave out 3% of the cell, where the density is under 0.001 electrons per bohr³ or belongs to no atom."]}, "run_times": {"this_property": ["Our DFT code, r²SCAN single point with Bader charges (13 atoms, 375 k-points): 32 s on 16 vCPUs (AMD EPYC)."]}}